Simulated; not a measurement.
{"formula": "NdB6", "space_group": "Pm-3m", "property": "relaxed structure and ground state", "method": {"name": "B3LYP", "program": "our DFT code", "in_general": "The crystal is relaxed with density functional theory in our DFT code, a plane-wave PAW code, using B3LYP, a hybrid functional that was fitted to molecules, with a fifth of exact exchange, with spin. DFT starts from a learned potential's guess (PET-MAD or PET-OMat) where that lies near the starting structure, and from the starting structure too where the guess goes far. A few collinear magnetic orders are tried wherever a moment survives, and the relaxation keeps the starting symmetry unless such an order lowers it. All this is at 0 K, for perfectly ordered crystals, without zero-point energy, spin–orbit coupling, a Hubbard U or long-range dispersion forces. Here r²SCAN relaxes each crystal first and searches its magnetic orders. B3LYP then relaxes it again on a coarser k-mesh, and its energy is corrected to the usual mesh by the change that r²SCAN shows between the two. In HSE06, where we tested it, that leaves an error of about 2 meV per atom in an insulator, and up to 20 in a metal. Where both functionals give a crystal no moments and a gap of over 0.15 eV, and r²SCAN shows that the coarser mesh displaces its structure, that is corrected in the same way.", "caveats": ["Holding 4f in the core can leave false steps in formation energy against La and Lu, which keep it in the valence. We haven't measured them in B3LYP. A frozen 4f shell overstates the lanthanides' contraction. In our r²SCAN tests against measured cells, insulators' volumes were typically 2% too large with Pr or Nd and 1 to 2% too small with Dy to Tm, against 0.5% too large with Y, La or Lu.", "Our PAW files hold the 4f electrons of Nd in the core, as those of a trivalent ion, so its 4f moments and levels are left out unless a method treats that shell by name."]}, "notes": ["Nd is calculated as trivalent, with its 4f electrons held in the core, so their moment and levels are left out. Its PAW file is pslibrary's, regenerated by Quantum ESPRESSO 7.5's atomic code with an added f projector that was set by agreement with VASP.", "Holding 4f in the core can leave false steps in formation energy against La and Lu, which keep it in the valence. We haven't measured them in B3LYP. A frozen 4f shell overstates the lanthanides' contraction. In our r²SCAN tests against measured cells, insulators' volumes were typically 2% too large with Pr or Nd and 1 to 2% too small with Dy to Tm, against 0.5% too large with Y, La or Lu.", "B3LYP began from r²SCAN's result, and ran on a coarser k-mesh. Its energy is corrected to the usual mesh by the change that r²SCAN shows between the two, which in a metal leaves it uncertain by 5 to 20 meV per atom."], "structure": {"cell": {"a": 4.141}, "sites": [["Nd", "1a", 0, 0, 0], ["B", "6f", 0.2005, 0.5, 0.5]], "relaxed_in": "B3LYP", "starting_structure": "a measured one from the Crystallography Open Database", "before_relaxation": {"space_group": "Pm-3m", "cell": {"a": 4.128}, "sites": [["Nd", "1a", 0, 0, 0], ["B", "6f", 0.207, 0.5, 0.5]]}}, "values": {"volume_Å3_per_atom": 10.14, "density_g_per_cm3": 4.89, "formation_energy_eV_per_atom": -0.512, "band_gap_eV": 0.0, "magnetic_order_without_4f_moments": "none"}, "measured": ["Measured at an unlisted temperature: a = 4.128 Å (Blum and Bertaut, Acta Crystallographica 7, 81, 1954; COD 2311004). The relaxed volume is 0.9% larger. In the measured cell, the relaxed fractional coordinates put every atom within 0.03 Å of its measured place."], "notes_on_the_results": {"notes": ["Relaxed NdB₆: space group Pm-3m, 7 atoms in the primitive cell, 10.14 Å³ per atom, 4.89 g/cm³", "Neighbours: Nd has 24 B at 3.04 Å. B has 5 B (1 at 1.66 and 4 at 1.75 Å) and 4 Nd at 3.04 Å.", "Formation energy: −0.512 eV per atom, from double hcp Nd (space group P6_3/mmc) and α-rhombohedral B (space group R-3m).", "Magnetism: no moments. Nd's 4f moment is left out, since its 4f electrons are held in the core.", "r²SCAN had relaxed the crystal to 10.06 Å³ per atom.", "Band gap (B3LYP): none, so it is a metal."]}, "run_times": {"this_calculation": ["Our DFT code, r²SCAN single point, 6 runs (7 atoms): from 3 s (1,372 k-points) to 5 s (500 k-points, light settings) on 4 vCPUs (AMD EPYC), summing to 23 s.", "Our DFT code, r²SCAN relaxation (7 atoms, 9×9×9 k-mesh, 6 steps): 5 s on 4 vCPUs (AMD EPYC).", "Our DFT code, B3LYP relaxation (7 atoms, 256 k-points, 4 steps): 58 s on 16 vCPUs (AMD EPYC).", "Together these used 17 vCPU-minutes."]}}